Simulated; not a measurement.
{"formula": "TiBe12", "space_group": "I4/mmm", "property": "the elastic constants, and the bulk, shear and Young's moduli", "method": {"name": "small strains, starting from the crystal as relaxed in revPBE", "program": "our DFT code", "run_in": "revPBE", "as_run": ["Our DFT code strained the relaxed crystal, in revPBE."], "in_general": "The cell is strained slightly along each independent direction, its atoms are relaxed, and the elastic constants are read from the stresses, in the ground state's own method and magnetic order. The moduli are Hill's means for a dense polycrystal at 0 K. They say how a perfect crystal gives at first, and nothing of when it yields or breaks. Our DFT code, VASP or ABINIT gives the forces and stresses, and our own scripts fit the constants to them. Outside our DFT code they also relax the atoms, and they correct VASP's stress for its cutoff."}, "notes": ["Our DFT code strained the relaxed crystal, in revPBE."], "structure": {"cell": {"a": 7.371, "c": 4.186}, "sites": [["Ti", "2a", 0, 0, 0], ["Be", "8f", 0.25, 0.25, 0.25], ["Be", "8i", 0.351, 0, 0], ["Be", "8j", 0.2826, 0.5, 0]], "relaxed_in": "revPBE", "starting_structure": "a calculated one from the Materials Project"}, "values": {"bulk_modulus_in_GPa": 122, "shear_modulus_in_GPa": 130, "Young's_modulus_in_GPa": 288}, "notes_on_the_results": {"notes": ["Elastic constants in GPa (atoms relaxed under strains of about 2%, x along a and y in the plane of a and b): C₁₁ = 341, C₁₂ = −1.3, C₁₃ = 34.1, C₃₃ = 282, C₄₄ = 123, C₆₆ = 112.", "A polycrystal, by Hill's mean: bulk modulus 122 GPa, shear modulus 130 GPa, Young's modulus 288 GPa, Poisson's ratio 0.11."]}, "run_times": {"this_calculation": ["Our DFT code, revPBE relaxation in a fixed cell for the elastic constants, 4 runs (13 atoms, 16×16×16 k-mesh): from 16 s (4 steps) to 33 s (5 steps) on 16 vCPUs (AMD EPYC), summing to 92 s."]}}